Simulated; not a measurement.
{"material": "amorphous Sr₀.₈Hf₀.₂O₁.₂ on InGaP₂", "family": "amorphous insulators on silicon, germanium and other cubic channels", "design": {"channel": "InGaP2", "host": "Sr", "guest": "Hf", "share": 0.2, "nitrogen": 0}, "what": "one cell of amorphous Sr₀.₈Hf₀.₂O₁.₂", "formula": "Hf9Sr36O54", "method": "Quenched from the melt with the learned potential PET-MAD, which also gave the vibrations, and relaxed with its cell in r²SCAN (our DFT code). The gap with vibrations is from one snapshot, so its difference from the gap at rest is noisy. A gap is at Γ. It passes over one filled level for every 20 anions, and up to as many empty ones that are spread over fewer than ten atoms. Our DFT code is version 0.2.0, and VASP is version 6.6.1, in our patched build r10. PET-MAD gives forces in two ways, as the gradient of its energy and by a quicker direct prediction, which needn't agree with it. This cell was quenched with the gradient, and the glasses in the method's own check against measurements with the direct forces. The optical permittivity is from r²SCAN in VASP.", "check_against_measurements": {"summary": "This method failed its check, against internal photoemission from one group on 12 channels and photoemission from seven groups on silicon. Between channels, a change in the insulator's conduction edge over the channel's valence edge was 0.68 eV off (root mean square), where 0.5 was allowed and predicting no change gives 0.70. A change of insulator was 0.69 eV off for electrons, against 0.64, and 0.87 for holes, against 0.92. Without silica, both were about twice as far off as predicting no change. Against internal photoemission, the conduction edges of insulators other than silica lay 0.5 eV too low on silicon, on average, and 0.5 eV too high on germanium. Barriers for holes were 0.7 eV too high on average, and Al₂O₃'s and HfO₂'s on silicon 0.9 to 2.3 eV too high. Nine of the alloy channels weren't compared, SiGe among them. The channel's gap, which the barrier for electrons subtracts, is unchecked, as are the density, the permittivity and the bonds.", "properties": {}}, "caveats": ["By our own rule, a cell is partly crystallised if its cations' strongest Bragg peak is over half a perfect crystal's. Glassy ones have 0.15 to 0.4 of it, and some lie between.", "The hybrid's gaps of these glasses can miss those of real films by about 2 eV either way. Silica's is 9.9 eV against a measured 8.9 (Afanas'ev and Stesmans, 2000)."], "quench_ps": 13.8, "partly_crystallised": false, "density_g_cm3": 4.988, "optical_permittivity_zz": 3.257, "gap_ev": {"r2scan": 2.698, "hse06": 3.633, "dielectric_dependent_pbe0": 4.834, "dielectric_dependent_pbe0_with_vibrations": 4.756}, "cations": {"Hf": {"anions_around": 5.111, "median_bond_angstrom": 2.046}, "Sr": {"anions_around": 5.333, "median_bond_angstrom": 2.521}}, "largest_force_left_ev_angstrom": 0.029, "structure_from_learned_potential": {"lattice_angstrom": [[12.331, 0.0, 0.0], [0.0, 12.331, 0.0], [0.0, 0.0, 12.331]], "sites_fractional": [["O", 0.5879, 0.1883, 0.2193], ["Sr", 0.7326, 0.5637, 0.2199], ["Sr", 0.8576, 0.2632, 0.2846], ["Sr", 0.8987, 0.684, 0.418], ["Sr", 0.0193, 0.7318, 0.1608], ["O", 0.5567, 0.0822, 0.5158], ["Sr", 0.285, 0.9125, 0.738], ["Sr", 0.6912, 0.0164, 0.8745], ["Hf", 0.2607, 0.6819, 0.8987], ["Sr", 0.1412, 0.4525, 0.3724], ["O", 0.1839, 0.8376, 0.2445], ["O", 0.1082, 0.0679, 0.1183], ["Sr", 0.2194, 0.9172, 0.0665], ["Sr", 0.2117, 0.2384, 0.2043], ["O", 0.2438, 0.5369, 0.8305], ["O", 0.5647, 0.2931, 0.4125], ["O", 0.1538, 0.3362, 0.0452], ["O", 0.4334, 0.3453, 0.6204], ["Sr", 0.4025, 0.5648, 0.4764], ["O", 0.875, 0.6784, 0.0192], ["Sr", 0.6958, 0.2706, 0.0606], ["Hf", 0.8544, 0.4953, 0.6517], ["O", 0.368, 0.6169, 0.0239], ["O", 0.6041, 0.8291, 0.9411], ["O", 0.5045, 0.3537, 0.0347], ["Sr", 0.7766, 0.5509, 0.9084], ["O", 0.7734, 0.1326, 0.4085], ["Sr", 0.9588, 0.0627, 0.7792], ["O", 0.1712, 0.7596, 0.7865], ["Sr", 0.7687, 0.2775, 0.7746], ["O", 0.1623, 0.9309, 0.5133], ["O", 0.9152, 0.603, 0.7544], ["Sr", 0.7998, 0.949, 0.3027], ["O", 0.32, 0.3842, 0.3129], ["Sr", 0.3666, 0.25, 0.4549], ["O", 0.8746, 0.951, 0.9504], ["O", 0.592, 0.2209, 0.8503], ["Sr", 0.7633, 0.8145, 0.0759], ["O", 0.3115, 0.9888, 0.912], ["Sr", 0.4575, 0.0476, 0.179], ["O", 0.2182, 0.5305, 0.5399], ["Sr", 0.4063, 0.9577, 0.4429], ["Sr", 0.5551, 0.7403, 0.7403], ["O", 0.3494, 0.1769, 0.0705], ["Sr", 0.2584, 0.379, 0.6843], ["O", 0.0423, 0.2835, 0.3309], ["Hf", 0.1773, 0.0879, 0.5934], ["O", 0.575, 0.5461, 0.3449], ["O", 0.3533, 0.2786, 0.8534], ["Hf", 0.4596, 0.9293, 0.9279], ["O", 0.0072, 0.0671, 0.5694], ["O", 0.3114, 0.0854, 0.3277], ["Sr", 0.6284, 0.454, 0.5089], ["O", 0.1594, 0.7336, 0.0148], ["O", 0.7757, 0.7519, 0.2759], ["O", 0.0381, 0.736, 0.5449], ["O", 0.7739, 0.0928, 0.7236], ["O", 0.5105, 0.9513, 0.7717], ["O", 0.1784, 0.2442, 0.5555], ["Sr", 0.9827, 0.2486, 0.5144], ["O", 0.7118, 0.4535, 0.705], ["O", 0.5989, 0.676, 0.1276], ["O", 0.937, 0.919, 0.1722], ["O", 0.3868, 0.7452, 0.3819], ["O", 0.9448, 0.8833, 0.7129], ["Sr", 0.9628, 0.3309, 0.0365], ["Sr", 0.9753, 0.7706, 0.8681], ["Sr", 0.109, 0.6133, 0.6766], ["Sr", 0.1928, 0.1643, 0.935], ["O", 0.3976, 0.7683, 0.8595], ["Hf", 0.9502, 0.0477, 0.0639], ["Sr", 0.5048, 0.379, 0.2424], ["O", 0.9299, 0.3584, 0.6621], ["Hf", 0.6161, 0.1439, 0.3751], ["O", 0.8242, 0.5225, 0.4976], ["Hf", 0.513, 0.6961, 0.9978], ["O", 0.5809, 0.605, 0.8845], ["Hf", 0.001, 0.8915, 0.5679], ["Sr", 0.5204, 0.4499, 0.7675], ["O", 0.8752, 0.8874, 0.4697], ["Sr", 0.3065, 0.428, 0.9925], ["O", 0.5202, 0.5932, 0.6247], ["Sr", 0.1865, 0.7398, 0.4211], ["O", 0.7913, 0.3937, 0.1716], ["O", 0.9924, 0.1559, 0.9438], ["O", 0.8093, 0.3683, 0.9309], ["O", 0.1571, 0.0714, 0.7477], ["Sr", 0.3196, 0.7109, 0.1931], ["O", 0.8475, 0.1476, 0.1317], ["O", 0.062, 0.6241, 0.3154], ["O", 0.5318, 0.0607, 0.9921], ["Sr", 0.4867, 0.1483, 0.687], ["Sr", 0.5762, 0.7485, 0.3142], ["Hf", 0.4618, 0.221, 0.9589], ["O", 0.4183, 0.8454, 0.0752], ["Sr", 0.7424, 0.0095, 0.565], ["O", 0.5881, 0.9732, 0.3228], ["O", 0.3355, 0.0564, 0.5973], ["Sr", 0.1259, 0.0043, 0.3111]]}, "structure_after_r2scan": {"lattice_angstrom": [[12.1, -0.195, -0.007], [-0.195, 12.095, -0.338], [-0.007, -0.338, 12.808]], "sites_fractional": [["O", 0.6158, 0.1955, 0.2332], ["Sr", 0.7323, 0.5715, 0.1676], ["Sr", 0.8595, 0.2725, 0.2867], ["Sr", 0.89, 0.6558, 0.4049], ["Sr", 0.0121, 0.7295, 0.1585], ["O", 0.5643, 0.0808, 0.5185], ["Sr", 0.2901, 0.9155, 0.7426], ["Sr", 0.6949, 0.0122, 0.8752], ["Hf", 0.2488, 0.6831, 0.8961], ["Sr", 0.1349, 0.4499, 0.3744], ["O", 0.186, 0.8388, 0.2365], ["O", 0.1151, 0.0747, 0.1143], ["Sr", 0.2169, 0.916, 0.0646], ["Sr", 0.2199, 0.2465, 0.2018], ["O", 0.2339, 0.5334, 0.8303], ["O", 0.5573, 0.2929, 0.4208], ["O", 0.1588, 0.3455, 0.0598], ["O", 0.417, 0.3268, 0.631], ["Sr", 0.396, 0.5617, 0.4737], ["O", 0.8551, 0.675, 0.0215], ["Sr", 0.7042, 0.2733, 0.0689], ["Hf", 0.8641, 0.4801, 0.6519], ["O", 0.3522, 0.6327, 0.0225], ["O", 0.6043, 0.8352, 0.9428], ["O", 0.5188, 0.3616, 0.0476], ["Sr", 0.7718, 0.5522, 0.8909], ["O", 0.7832, 0.1427, 0.4191], ["Sr", 0.9627, 0.0532, 0.7827], ["O", 0.1731, 0.7609, 0.7833], ["Sr", 0.7729, 0.2748, 0.7845], ["O", 0.1357, 0.9324, 0.4895], ["O", 0.9186, 0.5988, 0.7522], ["Sr", 0.8081, 0.9435, 0.3125], ["O", 0.3245, 0.3957, 0.328], ["Sr", 0.3569, 0.2525, 0.4576], ["O", 0.8766, 0.947, 0.9526], ["O", 0.5845, 0.2343, 0.8426], ["Sr", 0.761, 0.8291, 0.0762], ["O", 0.3088, 0.9946, 0.9153], ["Sr", 0.4697, 0.0584, 0.1774], ["O", 0.2148, 0.5155, 0.5433], ["Sr", 0.4126, 0.9571, 0.4342], ["Sr", 0.5506, 0.7373, 0.7456], ["O", 0.3588, 0.1855, 0.074], ["Sr", 0.2401, 0.3715, 0.6882], ["O", 0.05, 0.2641, 0.337], ["Hf", 0.1681, 0.0747, 0.5926], ["O", 0.5937, 0.5458, 0.3441], ["O", 0.3526, 0.2882, 0.8676], ["Hf", 0.4581, 0.9384, 0.9319], ["O", 0.9893, 0.0564, 0.5831], ["O", 0.3257, 0.089, 0.322], ["Sr", 0.6369, 0.4593, 0.5059], ["O", 0.1343, 0.7386, 0.9975], ["O", 0.7867, 0.7452, 0.2623], ["O", 0.0318, 0.7245, 0.5298], ["O", 0.7759, 0.0866, 0.7335], ["O", 0.5065, 0.9509, 0.7787], ["O", 0.1723, 0.2277, 0.5535], ["Sr", 0.9734, 0.236, 0.5135], ["O", 0.7161, 0.4428, 0.7002], ["O", 0.5714, 0.6908, 0.132], ["O", 0.9353, 0.9294, 0.1711], ["O", 0.3888, 0.7445, 0.3834], ["O", 0.9457, 0.8664, 0.7092], ["Sr", 0.9649, 0.3423, 0.0404], ["Sr", 0.9734, 0.7696, 0.8698], ["Sr", 0.1068, 0.6206, 0.6648], ["Sr", 0.1964, 0.1678, 0.9402], ["O", 0.3949, 0.7701, 0.8669], ["Hf", 0.955, 0.0541, 0.0631], ["Sr", 0.5111, 0.3768, 0.2535], ["O", 0.9415, 0.3467, 0.6716], ["Hf", 0.6231, 0.1459, 0.3831], ["O", 0.8458, 0.4902, 0.5005], ["Hf", 0.5049, 0.7041, 0.9936], ["O", 0.5714, 0.6026, 0.886], ["Hf", 0.9837, 0.8779, 0.5636], ["Sr", 0.5172, 0.4375, 0.7599], ["O", 0.8485, 0.8656, 0.4777], ["Sr", 0.3076, 0.4382, 0.9938], ["O", 0.523, 0.5896, 0.6191], ["Sr", 0.1787, 0.7478, 0.4052], ["O", 0.814, 0.4037, 0.1747], ["O", 0.9944, 0.1576, 0.9456], ["O", 0.8064, 0.3767, 0.9387], ["O", 0.1607, 0.0711, 0.7443], ["Sr", 0.3402, 0.7255, 0.1957], ["O", 0.8572, 0.1609, 0.1279], ["O", 0.0567, 0.6191, 0.3068], ["O", 0.5427, 0.0751, 0.9922], ["Sr", 0.4813, 0.1432, 0.685], ["Sr", 0.5902, 0.7394, 0.3224], ["Hf", 0.4678, 0.2316, 0.9611], ["O", 0.4173, 0.866, 0.0726], ["Sr", 0.7467, 0.0174, 0.5691], ["O", 0.5956, 0.9778, 0.3218], ["O", 0.3276, 0.0352, 0.591], ["Sr", 0.1308, 0.0173, 0.304]]}, "run_times": ["r²SCAN and HSE06 on the channel's crystal in our DFT code (8 atoms): 85 s on 16 vCPUs (Intel Xeon).", "melt and quench of the insulator on the channel with PET-MAD, 10 runs (232 atoms): 530 to 2,420 s each on 16 vCPUs (AMD EPYC, Intel Xeon).", "r²SCAN relaxation of the stack in our DFT code, 10 runs (232 atoms): 257 to 887 s each on 16 vCPUs (AMD EPYC, Intel Xeon).", "melt, quench and vibrations of the glass with PET-MAD, on its energy's gradient, 6 runs (99 atoms): 3,194 to 3,495 s each on 4 vCPUs (AMD EPYC).", "r²SCAN relaxation of the glass in our DFT code, 6 runs (99 atoms): 120 to 532 s each on 16 vCPUs (AMD EPYC).", "levels of the glass in our DFT code, once with HSE06 and twice with dielectric-dependent PBE0, 6 runs (99 atoms): 328 to 472 s each on 16 vCPUs (AMD EPYC)."]}